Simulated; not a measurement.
{"material": "amorphous Hf₇₃Ba₂₇ oxynitride with 49% N", "family": "amorphous high-κ oxides", "design": {"base": "Hf", "second": "Ba", "second_percent": 27, "third": null, "third_percent": 0, "fourth": null, "fourth_percent": 0, "nitrogen": 49}, "nominal_atomic_percent": {"Ba": 11.3, "Hf": 30.55, "N": 28.49, "O": 29.66}, "method": "One cell of this glass, which learned potentials quenched from the melt and DFT then relaxed. One cell's values scatter about the glass's. Springs kept the hot anions from pairing. So fast a quench leaves more disorder than a real glass has, and the composition may really crystallise or unmix. VASP then calculated the cells in r²SCAN+rVV10 at one k-point, without spin. A cell counts as relaxed if no force is over 0.15 eV/Å. A learned potential proposes how the ions follow a strain or a field, and directions in which it slides are pinned. That can leave one cell's modulus a fifth too high. The moduli are Voigt's averages, an upper bound. Neighbours are counted within 1.32 times the cation's usual distance to its three nearest anions, and their means are over the cations. The mean bond length averages each kind of bond's median. The formation energy is from the elements' crystals and molecules, whose runs had their own cutoff and k-meshes, with no correction. The electrons' responses are plain r²SCAN's. The spectrum is of independent electrons on a finer mesh, with the empty bands raised by HSE06's shift. Tauc's line is fitted where α is 30,000 to 200,000 per cm, and no gap is given where it ends well below the cells' lowest transitions. The index is at 633 nm, from ε∞ in a finite field, with that spectrum's dispersion.", "check_against_measurements": {"summary": "Against measurements on dense films and bulk glasses of oxides and oxynitrides, this method's mean error, and its root-mean-square error in a change, were: density 1% low and 5% (45 cases); Young's modulus 18% low and 21% (29 cases); index 1% high and 3% (34 cases); dielectric constant κ 3% low and 37% (76 cases); Tauc gap 13% low and 23% (31 cases, and 1 with no value). Over amorphous materials of all sorts, they were 1% high and 2% for 50 bond lengths, and 1% high and 13% for 53 coordination numbers. No formation energy or thermal conductivity was compared.", "properties": {"density": {"bar": "met", "least_change_taken_as_resolved": "12%"}, "Young's modulus": {"bar": "missed, with an error in a change of 21% (23% among films), against a bar of 11% and 64% for predicting no change", "least_change_taken_as_resolved": "26%"}, "refractive index": {"bar": "missed, with an error in a change of 4.1% among films, against a bar of 3.5% and 19% for predicting no change", "least_change_taken_as_resolved": "7%"}, "dielectric constant κ": {"bar": "missed, with an error in a change of 37% (45% among films), against a bar of 15% and 90% for predicting no change", "least_change_taken_as_resolved": "57%"}, "Tauc gap": {"bar": "missed, with an error in a change of 23%, against a bar of 9% and 39% for predicting no change", "least_change_taken_as_resolved": "26%"}, "mean bond length": {"bar": "missed, with an error in a change of 2.7% among films, against a bar of 2% and 22% for predicting no change", "least_change_taken_as_resolved": "4%"}, "mean coordination number": {"bar": "missed, with an error in a change of 13% (15% among films), against a bar of 10% and 69% for predicting no change", "least_change_taken_as_resolved": "17%"}}}, "atoms_in_the_cell": {"Ba": 12, "Hf": 30, "N": 28, "O": 30}, "density_g_per_cm3": 8.072, "youngs_modulus_gpa": 102.056, "mean_coordination": 5.643, "mean_bond_length_angstrom": 2.332, "formation_energy_ev_per_atom": -2.59, "bulk_modulus_gpa": 89.442, "shear_modulus_gpa": 38.958, "failures": [], "structure_from_the_learned_potential": {"cubic_cell_side_angstrom": 11.75, "positions_angstrom": {"Ba": [[1.152, 7.483, 8.128], [2.485, 0.964, 2.306], [10.704, 0.819, 1.599], [7.221, 9.683, 1.165], [1.398, 10.046, 5.249], [8.409, 0.409, 4.65], [7.076, 7.67, 8.821], [0.374, 4.69, 3.785], [3.555, 1.595, 6.603], [7.038, 5.824, 0.694], [3.511, 7.819, 3.05], [8.602, 4.073, 3.384]], "Hf": [[7.815, 1.622, 0.085], [3.931, 7.948, 10.946], [4.414, 8.226, 6.636], [3.337, 5.525, 6.035], [10.042, 7.996, 3.875], [0.052, 11.718, 8.074], [11.17, 4.193, 0.386], [10.336, 2.166, 9.855], [4.562, 1.391, 10.849], [9.681, 9.632, 6.551], [3.003, 5.214, 0.392], [9.344, 3.294, 6.822], [0.635, 3.586, 7.813], [6.9, 7.162, 4.78], [9.829, 6.493, 6.538], [6.19, 4.414, 6.335], [4.635, 4.305, 3.553], [5.086, 10.596, 4.868], [7.182, 3.708, 9.34], [3.773, 10.482, 8.682], [5.944, 1.068, 2.349], [10.337, 8.33, 10.196], [11.628, 1.448, 5.499], [1.536, 2.279, 10.852], [0.52, 7.374, 0.772], [3.578, 4.321, 9.241], [9.942, 5.398, 9.491], [6.768, 0.671, 7.871], [8.913, 10.895, 9.827], [1.452, 10.753, 10.688]], "N": [[9.527, 2.813, 11.68], [7.75, 1.801, 2.152], [5.006, 0.491, 8.982], [3.404, 3.358, 11.098], [7.871, 5.48, 9.992], [10.664, 11.352, 6.326], [6.341, 5.227, 4.145], [8.57, 9.088, 10.643], [2.695, 7.508, 6.021], [10.865, 4.927, 7.389], [5.288, 6.309, 6.579], [3.996, 10.302, 6.651], [5.487, 8.605, 4.788], [2.56, 7.52, 0.658], [11.693, 0.581, 10.245], [0.697, 2.658, 0.924], [5.772, 0.522, 0.462], [9.856, 7.249, 8.535], [10.894, 6.481, 11.109], [3.473, 6.028, 10.286], [1.694, 10.484, 8.723], [10.971, 8.207, 5.926], [9.952, 2.56, 5.027], [7.288, 2.624, 7.232], [11.7, 3.745, 9.986], [11.011, 1.994, 7.737], [4.444, 3.776, 5.575], [2.666, 0.606, 11.313]], "O": [[7.929, 10.69, 8.001], [2.966, 5.413, 4.012], [11.554, 8.065, 2.537], [5.401, 4.183, 8.433], [9.242, 9.752, 4.53], [10.289, 4.968, 1.933], [8.154, 7.808, 6.246], [8.175, 1.13, 9.58], [6.345, 2.835, 10.913], [8.109, 7.586, 3.164], [0.23, 9.157, 11.351], [8.796, 11.589, 0.043], [4.395, 8.503, 8.759], [10.094, 6.114, 4.526], [10.528, 10.064, 8.848], [5.668, 7.903, 0.075], [4.506, 5.273, 1.68], [6.15, 0.259, 5.995], [0.432, 0.619, 3.775], [2.293, 5.079, 7.723], [1.378, 0.458, 6.634], [3.487, 10.752, 3.733], [2.304, 2.671, 8.75], [1.11, 5.391, 1.135], [8.257, 5.043, 6.309], [3.342, 9.848, 10.724], [9.148, 3.541, 8.893], [1.145, 3.101, 5.86], [6.355, 11.147, 3.308], [4.54, 2.39, 2.943]]}}, "structure_relaxed_by_dft": {"cubic_cell_side_angstrom": 11.744, "positions_angstrom": {"Ba": [[1.119, 7.514, 8.108], [2.464, 0.891, 2.255], [10.63, 0.868, 1.654], [7.253, 9.712, 1.197], [1.391, 10.018, 5.239], [8.395, 0.397, 4.655], [7.111, 7.74, 8.898], [0.398, 4.715, 3.749], [3.57, 1.575, 6.612], [7.103, 5.87, 0.739], [3.515, 7.859, 3.066], [8.621, 4.12, 3.387]], "Hf": [[7.766, 1.66, 0.116], [3.962, 7.982, 10.924], [4.425, 8.212, 6.679], [3.314, 5.523, 6.013], [10.051, 7.987, 3.875], [11.739, 11.684, 7.992], [11.136, 4.209, 0.375], [10.303, 2.173, 9.836], [4.565, 1.4, 10.837], [9.654, 9.624, 6.568], [3.041, 5.291, 0.403], [9.351, 3.282, 6.808], [0.653, 3.582, 7.792], [6.897, 7.13, 4.826], [9.821, 6.474, 6.53], [6.187, 4.397, 6.328], [4.63, 4.299, 3.545], [5.094, 10.569, 4.895], [7.172, 3.69, 9.339], [3.755, 10.505, 8.706], [5.886, 1.064, 2.39], [10.383, 8.312, 10.146], [11.646, 1.454, 5.451], [1.592, 2.397, 10.86], [0.528, 7.32, 0.77], [3.596, 4.365, 9.216], [9.924, 5.388, 9.483], [6.824, 0.636, 7.914], [9.119, 10.979, 9.901], [1.358, 10.75, 10.64]], "N": [[9.471, 2.865, 11.67], [7.677, 1.85, 2.186], [5.029, 0.492, 8.993], [3.405, 3.406, 11.106], [7.849, 5.469, 9.992], [10.642, 11.35, 6.255], [6.341, 5.189, 4.162], [8.691, 9.146, 10.686], [2.701, 7.516, 6.032], [10.849, 4.898, 7.385], [5.297, 6.304, 6.58], [3.988, 10.299, 6.678], [5.489, 8.586, 4.816], [2.594, 7.473, 0.655], [11.284, 0.308, 10.19], [0.658, 2.652, 0.929], [5.71, 0.516, 0.495], [9.807, 7.201, 8.535], [10.918, 6.432, 11.067], [3.544, 6.061, 10.263], [1.666, 10.519, 8.688], [10.965, 8.19, 5.928], [9.956, 2.558, 4.992], [7.299, 2.603, 7.229], [11.717, 3.708, 9.987], [11.002, 1.986, 7.727], [4.42, 3.782, 5.59], [2.583, 0.635, 11.196]], "O": [[8.049, 10.708, 8.061], [2.974, 5.441, 3.989], [11.595, 8.03, 2.549], [5.41, 4.175, 8.419], [9.238, 9.731, 4.499], [10.286, 5.069, 1.904], [8.161, 7.833, 6.262], [8.184, 1.143, 9.622], [6.284, 2.813, 10.889], [8.096, 7.53, 3.194], [0.299, 9.05, 11.282], [8.723, 11.618, 0.111], [4.437, 8.548, 8.79], [10.124, 6.099, 4.523], [10.563, 9.912, 8.672], [5.715, 7.954, 0.049], [4.55, 5.28, 1.685], [6.201, 0.186, 6.054], [0.437, 0.598, 3.736], [2.279, 5.099, 7.731], [1.37, 0.465, 6.587], [3.494, 10.708, 3.736], [2.315, 2.693, 8.76], [1.13, 5.359, 1.109], [8.258, 5.028, 6.271], [3.227, 9.832, 10.713], [9.129, 3.532, 8.881], [1.157, 3.11, 5.84], [6.354, 11.138, 3.333], [4.467, 2.371, 2.968]]}}, "run_times": ["melt and quench on the learned potential PET-MAD-S 1.6 (with VASP's single points, to correct its pressure), 6 runs (98 to 100 atoms): 4,563 to 8,971 s each on 4 vCPUs (AMD EPYC, Intel Xeon).", "r²SCAN+rVV10 relaxation in VASP, 6 runs (98 to 100 atoms): 1,111 to 3,309 s each on 16 vCPUs (AMD EPYC, Intel Xeon).", "r²SCAN response to a field in VASP, 4 runs (98 atoms): 2,046 to 3,546 s each on 16 vCPUs (AMD EPYC, Intel Xeon).", "r²SCAN+rVV10 force constants in VASP, 4 runs (98 atoms): 801 to 1,395 s each on 16 vCPUs (AMD EPYC, Intel Xeon).", "r²SCAN+rVV10 elastic constants in VASP, 6 runs (98 to 100 atoms): 1,265 to 2,024 s each on 16 vCPUs (AMD EPYC, Intel Xeon).", "HSE06 levels in VASP, 4 runs (98 atoms): 347 to 418 s each on 16 vCPUs (AMD EPYC, Intel Xeon).", "r²SCAN optical spectrum in VASP, 4 runs (98 atoms): 745 to 1,287 s each on 16 vCPUs (AMD EPYC, Intel Xeon)."]}